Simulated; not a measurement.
{"formula": "Mn2CrSe6", "space_group": "C2/m", "property": "magnetic ground state among collinear orders", "method": {"name": "r²SCAN+rVV10", "program": "dft", "known_error": "On metals of V to Ni other than oxides and halides in our tests, it told rightly whether a magnet has a net moment or is an antiferromagnet in 82 of 96, made strong magnets' net moments 14% too large on average, and gave moments to 13 of 22 that have no magnetic order. Its competing phases and elements may have used one too. Put on one zero, their energies agreed within 0.13 meV per atom in nine of ten, but about one magnetic run in fifty ended in another state."}, "notes": ["The moments are spins alone, and a site's is that within a sphere whose radius is about 0.4 of its atom's shortest bond.", "A label such as Se1 counts that element's sites, in the structure's order.", "The polarisation is averaged over about 0.1 eV.", "Moments that are too large can reverse the polarisation's sign, as they do in iron.", "In our tests, without rVV10, r²SCAN made most magnetic metals' net moments too large, a few by over half. A weak moment can be several times too large, and even a large one may not be real.", "Without a U, r²SCAN+rVV10 can turn an insulating sulfide or selenide with moments into a metal, as r²SCAN did GaV₄S₈ in our tests, though most such metals had no gap in HSE06 either."], "caution": "Some of these results are doubtful; see the notes after them.", "values": {"magnetic_order": "ferromagnetic", "kind_of_order_is_decided_in_this_method": true, "net_moment_μB_per_formula_unit": 8.24, "magnetisation_T": 0.5, "site_moments_μB": {"Mn": 3.22, "Cr": 2.77, "Se1": -0.18, "Se2": -0.19, "Se3": -0.19}, "spin_polarisation_at_fermi_level_percent": 45, "list_of_orders": [{"order": "parallel spins", "energy_meV_per_magnetic_atom": 0}, {"order": "spins opposed in none of the Cr–Mn pairs at 3.51 Å, none of the Mn–Mn pairs at 3.54 Å and all at 6.23 Å", "energy_meV_per_magnetic_atom": 5.5}, {"order": "spins opposed in none of the Cr–Mn pairs at 3.51 Å, all of the Mn–Mn pairs at 3.54 Å and none at 6.23 Å", "energy_meV_per_magnetic_atom": 21}, {"order": "spins opposed in all of the Cr–Mn pairs at 3.51 Å, none of the Mn–Mn pairs at 3.54 Å and all at 6.23 Å", "energy_meV_per_magnetic_atom": 49}, {"order": "Cr opposed to Mn (spins opposed in all of the Cr–Mn pairs at 3.51 Å, none of the Mn–Mn pairs at 3.54 Å and none at 6.23 Å)", "energy_meV_per_magnetic_atom": 51}]}, "structure": {"cell": {"a": 15.509, "b": 3.52, "c": 7.261, "beta": 104.95}, "sites": [["Mn", "4i", 0.3341, 0, 0.6675], ["Cr", "2a", 0, 0, 0], ["Se", "4i", 0.1669, 0, 0.0946], ["Se", "4i", 0.168, 0, 0.5726], ["Se", "4i", 0.4981, 0, 0.7542]], "relaxed_in": "r²SCAN+rVV10", "starting_structure": "a calculated one from the Alexandria database"}, "ground_state": {"method": "r²SCAN+rVV10", "program": "dft", "energy_above_hull_meV_per_atom": 7}, "notes_on_the_results": {"notes": ["By their coarse meshes of k-points, the list's energies can be several meV off.", "This is the lowest state found from 19 collinear starts. The list's distances and energies, per Mn or Cr atom, are from rougher runs with fewer k-points, on the structure relaxed from parallel spins. With the two compared states relaxed and with the full k-points, the best other state lies 5.5 meV per Mn or Cr atom higher. The list leaves out further states, from +23 up."]}}